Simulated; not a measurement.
{"formula": "La2MgTiO6", "space_group": "P2_1/c", "property": "point defect", "of": {"defect": "Mn on Mg's site"}, "method": {"name": "HSE06 supercell at one k-point, with the atoms held where r²SCAN left them after a search in PBEsol, and corrected for its size", "program": "VASP 6.6.1, with our DFT code for the band gap and the permittivities, and pydefect 0.10.1 for the correction", "known_error": "Twelve levels of V to Ni in five semiconductors, none an oxide or halide, lay 0.2 eV too near the valence band on average and up to 0.75."}, "notes": ["Charges from +5 to −1 were calculated, in a supercell of 80 atoms whose images lie 11.1 Å apart. There, at one mean-value k-point, away from Γ, VASP relaxed 37 defect structures with PBEsol, and then, with r²SCAN, the best at each charge that the defect held. A relaxation stops, often at its first step in the second functional, once it is predicted to gain under 4 meV more in the first or 8 meV in the second, and that gain is counted. One that runs out of steps may have up to 50 meV left. The size correction (after Kumagai and Oba) uses a static permittivity of 30 to 33 by axis.", "Only the nearest neighbours are listed, so longer bonds may be left out.", "In such a compound of Ti, HSE06's gap may be too wide as well as too narrow, and the levels' depths err with it.", "The remaining notes are on the crystal's structure and ground state.", "In a wide-gap oxide of Ti, V, Nb, Ta, Mo or W, the gap in r²SCAN is typically 0 to 15% below the measured edge of absorption, by our tests."], "caution": "Some of these results are doubtful; see the notes after them.", "values": {"host_band_gap_eV": 4.94, "stable_charges": null, "transition_levels": [{"charges": "+2/+1", "above_valence_band_eV": 2.2, "below_conduction_band_eV": 2.74}, {"charges": "+1/0", "above_valence_band_eV": 2.74, "below_conduction_band_eV": 2.2}, {"charges": "0/-1", "above_valence_band_eV": null, "below_conduction_band_eV": null}]}, "structure": {"cell": {"a": 5.559, "b": 5.587, "c": 9.624, "beta": 125.19}, "sites": [["La", "4e", 0.2562, 0.032, 0.7495], ["Mg", "2a", 0, 0, 0], ["Ti", "2d", 0.5, 0, 0.5], ["O", "4e", 0.1795, 0.0172, 0.257], ["O", "4e", 0.2635, 0.7087, 0.0404], ["O", "4e", 0.3341, 0.2212, 0.0421]], "relaxed_in": "r²SCAN", "starting_structure": "a measured one from the Crystallography Open Database"}, "ground_state": {"method": "r²SCAN", "program": "our DFT code", "energy_above_hull_meV_per_atom": 0, "magnetic_order": "none"}, "notes_on_the_results": {"notes": ["VASP then ran HSE06 on six of the defect's structures and on the perfect cell, with the atoms held. Those are the states that were stable in r²SCAN or might become so, with any other spin that lay lowest in PBEsol but that neither of the two could hold, and the hybrid hasn't tested any other charge. The valence-band top is the perfect cell's highest level, moved by r²SCAN's step from its k-point to the true top, and the gap of 4.9 eV is HSE06's by our DFT code.", "The study in r²SCAN has these doubts. At a charge of −1, but for the move of the conduction-band bottom to HSE06's, electrons are bound hardly more deeply than in the perfect crystal, if at all, and may lie on the host. So that charge isn't counted. Whether a charge more negative than 0 is stable isn't known, since that turns on an energy that this method can't give. The hybrid ran only on its structures, so a level beside a charge of −1 isn't settled here either.", "As the Fermi level rises through the gap, the defect's charge seems to go from +2 to +1, then 0, then −1. (+2/+1) lies 2.20 eV above the valence-band top and 2.74 eV below the conduction-band bottom. (+1/0) lies 2.74 eV above the valence-band top and 2.20 eV below the conduction-band bottom. (0/−1) isn't settled, and came out 4.74 eV above the valence-band top and 0.20 eV below the conduction-band bottom.", "Counting from the valence-band top, the study from r²SCAN's energies, in the same gap, has (+5/+2) unsettled at 0.15 eV; (+2/+1) at 2.80 eV; (+1/0) at 3.09 eV; (0/−1) at 4.46 eV. Not all of that study's levels are settled.", "At a charge of +2, with three unpaired electrons and 97% of the atoms' spin on one Mn, it has 6 O at 1.93 Å, where Mg had 6 O at 2.07 Å. At a charge of +1, with four unpaired electrons and 95% of the atoms' spin on one Mn, it has 6 O at 1.92 to 2.08 Å, where Mg had 6 O at 2.07 Å. At a charge of 0, with five unpaired electrons and 94% of the atoms' spin on one Mn, it has 6 O at 2.11 Å, where Mg had 6 O at 2.07 Å. At a charge of −1, with four unpaired electrons and 81% of the atoms' spin on one Mn, it has 6 O at 2.11 Å, where Mg had 6 O at 2.07 Å.", "In HSE06 some of the charge is in a band at a charge of +3, so that state is left out.", "At a charge of −1, HSE06 leaves a force of 0.9 eV/Å, net of any in the perfect cell, on an atom, so that state might gain up to some tenths of an eV by relaxing.", "Where Mn has a partly filled d or f shell, its levels are less sure, since its structures and spins come from semilocal functionals, and a hybrid too can misplace such a shell. Not every starting structure settled in the search for a distortion that traps an electron at a charge of +5, so a lower state at a charge of +4 may have been missed."]}, "run_times": {"this_property": ["Our DFT code, r²SCAN single point (20 atoms, 36 k-points): 18 s on 4 vCPUs (AMD EPYC).", "Our DFT code, HSE06 single point with band energies (20 atoms, 24 k-points, bands at 3 k-points): 62 s on 16 vCPUs (AMD EPYC).", "Our DFT code, r²SCAN single point with band energies (20 atoms, 72 k-points, bands at 4 k-points): 31 s on 4 vCPUs (AMD EPYC).", "Our DFT code, r²SCAN DFPT Γ-point phonons, permittivity and Born charges with their ground state (20 atoms, 36 k-points, further k-points of its own for the field's response): 52 s on 16 vCPUs (AMD EPYC).", "pydefect, finite-size charge corrections, 43 runs: 2 to 4 s each on 4 vCPUs, summing to 1.9 min.", "Its runs, timed or not, include those on the perfect crystal, and the semilocal search for the defect's structures."]}}